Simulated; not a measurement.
{"formula": "Fr5Sb2Br12", "space_group": "C2/m", "property": "Mössbauer parameters", "of": {"nucleus": "121Sb"}, "method": {"name": "r²SCAN+rVV10", "program": "dft", "known_error": "In our tests its isomer shifts missed 16 measured ones by 0.5 mm/s on average, and its quadrupole couplings missed 83 measured ones of various elements, three of them Sb's, by 10% in the median."}, "notes": ["The parameters are for atoms at rest. Velocities are for the γ ray of 37.13 keV. The coupling is eQVzz, for the ground level's tabulated quadrupole moment Q of −543 mb (Stone, IAEA, INDC(NDS)-0833, 2021).", "The hyperfine field rests on the calculated magnetic order, leaves out its orbital and dipolar parts, and isn't given as a value. At Sb in Pd₂MnSb it was 15% too large (Phys. Rev. C 13, OSTI 7362589).", "The isomer shift is against InSb, from the density at the nucleus by a straight line that is fitted to the measured shifts of 16 sites. In our tests that line put InSb itself at +0.47 mm/s, and not at zero. How well it ranks similar crystals hasn't been tested.", "Spin–orbit coupling is left out, which can move the gradients at and beside Sb. In our tests it moved some heavy elements' by next to nothing, and Bi's in Bi₂Se₃ by over half.", "The gradients are those of the magnetic state, whose order, uneven filling of the orbitals or slight distortion can give a site a gradient or an asymmetry that the structure's symmetry forbids.", "The remaining notes are on the crystal's structure and ground state.", "Nearly all the compounds of Fr from which the hull is built are copies of like elements' compounds, so a missing competing phase is likelier than usual.", "Without a U, r²SCAN+rVV10 can turn an insulating oxide or halide with moments into a metal.", "r²SCAN+rVV10 can give a metal moments that are too large, or that the real one lacks, and can choose the wrong order."], "caution": "The crystal's structure or ground state is in some doubt; see the notes after the results.", "structure": {"cell": {"a": 22.246, "b": 7.772, "c": 10.863, "beta": 91.24}, "sites": [["Fr", "2a", 0, 0, 0], ["Fr", "4i", 0.3277, 0, 0.9921], ["Fr", "4i", 0.332, 0, 0.5133], ["Sb", "4i", 0.1606, 0, 0.2502], ["Br", "4i", 0.1623, 0, 0.9899], ["Br", "4i", 0.1602, 0, 0.4982], ["Br", "8j", 0.0757, 0.2598, 0.2396], ["Br", "8j", 0.2492, 0.256, 0.7477]], "relaxed_in": "r²SCAN+rVV10", "starting_structure": "a guess, made by putting other elements into another crystal's structure, with its cell estimated from like compounds, by learned potentials and a fit to DFT's volumes"}, "values": {"sites": {"Sb": {"isomer_shift_mm_per_s": -7.26, "quadrupole_coupling_mm_per_s": 0.5, "Vzz_1e21_V_per_m2": -1.14, "asymmetry": 0.15, "Vzz_axis": "towards a neighbouring Br", "contact_hyperfine_field_T": null}}}, "ground_state": {"method": "r²SCAN+rVV10", "program": "dft", "energy_above_hull_meV_per_atom": 81, "magnetic_order": "ferromagnetic", "kind_of_order_is_decided_in_this_method": false}, "notes_on_the_results": {"notes": ["At Sb the calculation gives a contact hyperfine field of +238.1 T, counted as positive along the crystal's net spin moment.", "By Löwdin's projections, Sb's valence shell holds 1.85 s and 2.20 p electrons, of which the p orbital along the axis of Vzz holds 0.74 electrons, and the two across it 0.73 each on average. These counts move charge from anions to cations, so they compare only between sites with like neighbours, and to about 0.03 electron. In our tests an imbalance of under 0.2 electron followed the gradient poorly. In a few test crystals an s electron was worth about −19 mm/s of shift, and a p electron +1.", "The remaining notes are on the crystal's structure and ground state.", "The magnetic order is undecided, since the lowest states are too close to rank with confidence.", "The moments vanish in a run with spin–orbit coupling, so the magnetic order that is given may exist only without it.", "By the formula's charges, its Sb has a partly filled s shell, so in the real crystal those ions may split into two valences, and have no moments. In our tests the lowest forms of BaBiO₃, SrBiO₃ and BiO₂ had two Bi sites and no moments."]}, "run_times": {"this_property": ["r²SCAN+rVV10 single point with electric field gradients, 2 runs (19 atoms, spin-polarised): 74 s (120 k-points) and 4.7 min (216 k-points) on 16 vCPUs.", "r²SCAN+rVV10 single point (19 atoms, 120 k-points, spin-polarised): 99 s on 16 vCPUs (AMD EPYC).", "Together these used 2.0 vCPU-hours."]}}